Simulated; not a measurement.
{"material": "amorphous SiO₂/largely crystalline HfO₂ with an oxide layer of U, at 10.9×10¹⁴ cations/cm²", "family": "thinner and thicker dipole layers between amorphous silica and largely crystalline hafnia", "design": {"dopant": "U", "codopant": null, "share": 50, "cations": 12}, "added_cations_1e14_per_cm2": {"U": 10.88}, "method": "Learned potentials made this structure. NEP89 quenched the two films, and PET-MAD relaxed them, and then, with every mass set to 25 u, melted the middle of the stack at 5000 K, held it at 3200 K for 4.5 ps, cooled it to 1400 K in 9 ps and then to 100 K, and relaxed it. r²SCAN at 500 eV (PAW, Γ point, dipole correction) then relaxed it for up to 12 steps, towards 0.12 eV/Å. Atoms tagged 0 stayed where the potentials put them, and those tagged 2 moved as one body. The undoped stacks' and crystalline oxides' values were calculated beforehand in the DFT code, with the same PAW files. A threshold shift is the vacuum step of a blank, which is the same stack with a layer of HfO₂, less this stack's. The blank's layer has as many cations as this one. What HSE06 adds to the blank is taken from a blank with eight. No cell was tested for whether bonds still join the silica to the hafnia.", "check_against_measurements": "At this dose the method failed its check. With La, Al and Y, mean shifts from the blank were 0.37 V off, where predicting no shift gives 0.29, though the three came out in the measured order. From the stack with no layer, which wasn't the check's zero, they were 0.20 V off. The measured values were interpolated or scaled from other doses, and the other elements and quantities are unchecked at this one. No measured shift was compared for U.", "limits": "There is no silicon channel, gate metal or fixed charge, and the layer was put at the interface by hand. The potentials have no explicit long-range electrostatics. PET-MAD's energies favour large dipoles more than r²SCAN's do, so it probably exaggerates differences between layers. The slab's free faces can set its gap. The melt's height is fixed by an assumed volume for each oxide, which the added thickness mostly repeats.", "note": "This is one small glass. Its step scatters from glass to glass by 0.6 to 1.2 V, depending on the layer, so only the mean of many is a prediction. A state's shares are as the DFT code divides it among the atoms, and another division would give other shares.", "zero_of_the_shifts": "The blank only adds HfO₂ to HfO₂, which should shift nothing, yet its vacuum step lies 0.41 ± 0.05 V from that of the stack with no layer, for an unknown cause. So the zero of these shifts is unsure by about that much, and those from the blank were mostly more negative than the measured ones. This layer's mean shift is negative from the blank and positive from the stack with no layer, so the calculation doesn't show which way it moves a threshold.", "threshold_shift_of_all_cells_V": {"mean": -0.301, "standard_error": 0.068, "cells": 117, "mean_from_the_stack_with_no_layer": 0.096}, "r2SCAN": {"vacuum_step_hafnia_less_silica_eV": -1.922, "slab_gap_eV": 1.572, "highest_filled_state_shares": {"Si": 0.0, "O": 0.91, "Hf": 0.03, "U": 0.06}, "lowest_empty_state_shares": {"Si": 0.0, "O": 0.09, "Hf": 0.0, "U": 0.9}, "threshold_shift_V": -0.64, "largest_force_left_eV_per_angstrom": 0.22, "dopants": {"U": {"effective_coordination_number": 4.1, "oxygen_bond_angstrom": 1.983, "share_of_its_oxygens_on_Si": 0.16, "share_of_its_oxygens_on_Hf": 0.49}}, "Si_O_Si_bridges": 43, "oxygens_on_one_Si": 10, "O_O_bonds": 0}, "structure_from_the_learned_potentials": {"cell_angstrom": [10.5, 10.5, 33.0], "elements": "Si O O O O O Si Si Si O O Si O O O O Si O Si O O Si Si O O O Si O O Si O O Si Si O Si O Si O O Si Si Si O O O O O Si O O O O O O O O O Si O O O Si O Si O Si O O O Si O Hf Hf Hf O O O O O O O O O O O O Hf Hf Hf O O Hf Hf Hf O Hf Hf O Hf Hf O O O O O Hf O O O Hf Hf O Hf O O O Hf O Hf O O O O O O O O Hf O O O O O O Hf Hf Hf O Hf O O O O U O O O O O U U O O O U O U O O O O O O O O U O U O O O O O O O O U U O U O O O U O O O O O U O", "tags": "111000101110100101011000000101000111100011001001010100101011011010010101222211222112211111121122212121211122111121112212211112222212212122211122111111111111111111111111111111111111111111111111", "positions_angstrom": [[10.39, 6.908, 12.099], [9.1, 5.272, 9.989], [5.731, 9.195, 10.381], [1.648, 9.165, 5.812], [3.771, 7.743, 5.434], [7.476, 1.032, 6.075], [5.229, 1.084, 14.456], [8.667, 5.42, 8.488], [4.98, 6.226, 13.772], [5.666, 1.548, 15.914], [6.488, 1.172, 10.387], [5.131, 8.196, 6.221], [0.254, 7.361, 13.602], [7.151, 5.95, 8.368], [3.136, 3.356, 7.377], [3.717, 2.888, 19.026], [9.757, 3.975, 6.466], [2.424, 3.703, 12.167], [4.71, 3.02, 7.349], [3.962, 0.504, 10.016], [1.916, 4.276, 9.595], [0.182, 9.459, 6.428], [2.316, 7.725, 6.13], [6.136, 0.165, 8.097], [9.752, 8.157, 6.09], [8.655, 4.036, 7.654], [6.038, 0.501, 6.537], [3.534, 9.59, 12.097], [9.465, 2.635, 5.66], [1.399, 4.402, 11.144], [4.958, 1.707, 6.411], [1.26, 6.576, 5.711], [10.224, 6.617, 6.276], [4.139, 9.452, 10.603], [9.022, 2.919, 16.867], [4.994, 1.803, 10.182], [6.536, 0.729, 13.543], [5.891, 5.716, 7.379], [1.317, 1.88, 8.679], [0.708, 3.971, 7.183], [6.69, 10.256, 9.604], [3.924, 3.37, 12.702], [0.189, 0.71, 8.838], [9.818, 6.382, 7.847], [8.72, 10.076, 12.426], [0.458, 9.828, 8.004], [9.933, 0.17, 5.712], [6.431, 6.415, 13.101], [9.016, 1.282, 6.428], [4.07, 7.517, 13.466], [6.062, 6.858, 6.205], [10.402, 0.265, 10.371], [9.345, 1.273, 8.049], [4.539, 5.926, 8.271], [3.502, 8.061, 9.98], [2.402, 7.455, 7.74], [8.505, 1.208, 18.732], [9.585, 5.311, 5.537], [3.556, 9.041, 13.622], [4.632, 2.766, 11.39], [4.741, 8.423, 7.792], [7.298, 5.305, 16.645], [8.14, 0.858, 13.28], [5.104, 2.772, 8.894], [9.332, 9.658, 10.98], [5.697, 9.625, 5.714], [1.774, 3.389, 8.248], [1.066, 5.964, 11.453], [5.662, 4.224, 6.779], [4.409, 4.806, 13.272], [3.788, 7.325, 8.547], [8.175, 9.653, 9.802], [4.336, 4.471, 27.126], [7.836, 9.723, 27.144], [6.086, 1.806, 26.029], [7.836, 0.691, 25.752], [8.065, 8.009, 21.96], [3.318, 0.995, 17.195], [6.088, 8.429, 27.514], [4.337, 3.218, 25.541], [7.84, 8.473, 25.559], [0.426, 3.523, 13.882], [4.76, 5.255, 19.848], [6.084, 5.618, 27.559], [6.083, 0.372, 27.565], [6.109, 7.129, 23.91], [2.296, 0.796, 21.143], [6.659, 7.407, 20.343], [0.846, 1.107, 22.347], [2.572, 4.162, 18.117], [4.618, 2.367, 21.509], [4.336, 0.69, 25.744], [0.855, 7.776, 23.022], [4.216, 0.475, 20.796], [4.336, 9.725, 27.141], [0.836, 0.692, 25.745], [0.836, 4.472, 27.132], [8.771, 9.838, 21.31], [4.338, 8.47, 25.558], [7.868, 2.409, 23.256], [7.834, 4.47, 27.13], [0.112, 9.611, 22.526], [2.586, 0.375, 27.562], [7.25, 5.835, 19.113], [1.274, 1.228, 15.234], [3.406, 6.147, 17.792], [2.588, 7.061, 26.038], [9.582, 3.179, 27.505], [0.695, 3.234, 22.019], [9.831, 2.072, 23.88], [4.508, 8.178, 23.226], [0.338, 4.137, 23.711], [9.589, 8.431, 27.515], [0.469, 4.856, 20.657], [5.372, 7.438, 18.615], [2.534, 1.756, 23.827], [7.837, 5.946, 25.746], [9.585, 1.809, 26.033], [2.67, 7.524, 23.824], [9.588, 7.062, 26.04], [2.588, 5.619, 27.559], [9.726, 5.541, 15.686], [9.412, 3.957, 19.484], [0.301, 0.578, 17.743], [5.134, 4.562, 22.653], [2.587, 3.179, 27.497], [0.831, 3.219, 25.548], [9.587, 0.374, 27.566], [2.586, 1.808, 26.028], [7.836, 3.219, 25.544], [1.043, 3.392, 17.044], [9.586, 5.619, 27.56], [0.838, 5.944, 25.745], [2.479, 4.412, 23.721], [0.836, 8.469, 25.558], [5.06, 1.999, 17.776], [0.836, 9.726, 27.14], [6.087, 7.061, 26.038], [6.085, 3.177, 27.499], [7.893, 6.397, 23.221], [1.964, 7.816, 21.164], [8.091, 7.809, 14.831], [4.337, 5.944, 25.741], [2.586, 8.431, 27.512], [5.456, 5.667, 17.397], [6.33, 3.503, 18.554], [10.012, 1.089, 20.872], [9.089, 5.976, 12.418], [10.493, 8.755, 16.116], [4.344, 10.17, 14.528], [8.006, 6.065, 14.457], [9.115, 5.776, 18.122], [8.817, 4.496, 23.351], [8.474, 7.551, 17.583], [4.865, 7.499, 21.338], [1.989, 10.382, 16.274], [8.985, 1.301, 14.577], [6.001, 3.999, 20.52], [1.274, 3.163, 19.55], [9.861, 9.266, 19.405], [7.388, 9.234, 19.856], [4.205, 2.214, 13.813], [7.075, 5.73, 21.534], [2.179, 8.955, 14.468], [5.997, 2.167, 23.932], [7.582, 10.029, 16.679], [0.948, 7.208, 15.6], [5.287, 6.262, 15.378], [3.177, 7.438, 19.632], [4.367, 4.028, 16.882], [7.402, 2.972, 21.349], [3.628, 9.279, 19.623], [0.61, 5.807, 22.432], [8.094, 4.196, 14.071], [6.821, 4.298, 11.3], [10.036, 8.199, 11.154], [2.408, 8.781, 17.205], [8.741, 9.639, 17.953], [3.987, 3.183, 23.332], [9.781, 6.349, 19.98], [10.039, 3.075, 15.34], [2.067, 5.867, 15.238], [5.463, 0.815, 19.292], [8.359, 2.074, 12.211], [10.215, 2.129, 18.865], [0.009, 3.52, 11.285], [7.887, 0.57, 22.504], [0.5, 6.315, 17.691], [4.646, 9.949, 22.473], [9.648, 7.138, 23.96], [8.559, 3.937, 11.492], [2.155, 5.513, 19.805]]}, "structure_after_r2SCAN": {"cell_angstrom": [10.5, 10.5, 33.0], "elements": "Si O O O O O Si Si Si O O Si O O O O Si O Si O O Si Si O O O Si O O Si O O Si Si O Si O Si O O Si Si Si O O O O O Si O O O O O O O O O Si O O O Si O Si O Si O O O Si O Hf Hf Hf O O O O O O O O O O O O Hf Hf Hf O O Hf Hf Hf O Hf Hf O Hf Hf O O O O O Hf O O O Hf Hf O Hf O O O Hf O Hf O O O O O O O O Hf O O O O O O Hf Hf Hf O Hf O O O O U O O O O O U U O O O U O U O O O O O O O O U O U O O O O O O O O U U O U O O O U O O O O O U O", "tags": "111000101110100101011000000101000111100011001001010100101011011010010101222211222112211111121122212121211122111121112212211112222212212122211122111111111111111111111111111111111111111111111111", "positions_angstrom": [[10.532, 6.927, 12.076], [9.106, 5.239, 9.988], [5.739, 9.187, 10.403], [1.648, 9.165, 5.812], [3.771, 7.743, 5.434], [7.476, 1.032, 6.075], [5.323, 1.055, 14.49], [8.667, 5.42, 8.488], [5.098, 6.164, 13.7], [5.707, 1.487, 15.98], [6.513, 1.153, 10.378], [5.131, 8.196, 6.221], [0.527, 7.374, 13.559], [7.151, 5.95, 8.368], [3.136, 3.356, 7.377], [3.78, 3.171, 18.967], [9.757, 3.975, 6.466], [2.511, 3.699, 12.169], [4.71, 3.02, 7.349], [3.972, 0.498, 10.057], [1.955, 4.265, 9.595], [0.182, 9.459, 6.428], [2.316, 7.725, 6.13], [6.136, 0.165, 8.097], [9.752, 8.157, 6.09], [8.655, 4.036, 7.654], [6.038, 0.501, 6.537], [3.542, 9.56, 12.149], [9.465, 2.635, 5.66], [1.479, 4.385, 11.146], [4.958, 1.707, 6.411], [1.26, 6.576, 5.711], [10.224, 6.617, 6.276], [4.146, 9.442, 10.632], [9.186, 3.169, 17.026], [5.025, 1.788, 10.171], [6.652, 0.754, 13.603], [5.891, 5.716, 7.379], [1.317, 1.88, 8.679], [0.708, 3.971, 7.183], [6.699, 10.236, 9.599], [3.994, 3.316, 12.71], [0.189, 0.71, 8.838], [9.818, 6.382, 7.847], [8.791, 10.051, 12.45], [0.458, 9.828, 8.004], [9.933, 0.17, 5.712], [6.565, 6.277, 13.06], [9.016, 1.282, 6.428], [4.279, 7.489, 13.334], [6.062, 6.858, 6.205], [10.412, 0.273, 10.376], [9.345, 1.273, 8.049], [4.539, 5.926, 8.271], [3.503, 8.068, 9.986], [2.402, 7.455, 7.74], [8.552, 1.145, 18.703], [9.585, 5.311, 5.537], [3.723, 8.972, 13.651], [4.705, 2.738, 11.402], [4.741, 8.423, 7.792], [7.334, 5.311, 16.581], [8.24, 0.855, 13.282], [5.104, 2.772, 8.894], [9.366, 9.651, 10.979], [5.697, 9.625, 5.714], [1.774, 3.389, 8.248], [1.176, 5.962, 11.425], [5.662, 4.224, 6.779], [4.5, 4.74, 13.288], [3.788, 7.325, 8.547], [8.186, 9.624, 9.83], [4.373, 4.552, 27.142], [7.873, 9.805, 27.16], [6.123, 1.888, 26.045], [7.873, 0.773, 25.767], [8.037, 8.076, 21.983], [3.421, 0.851, 17.47], [6.125, 8.51, 27.529], [4.374, 3.299, 25.557], [7.877, 8.554, 25.574], [0.608, 3.347, 13.898], [4.878, 5.385, 19.983], [6.121, 5.699, 27.574], [6.12, 0.454, 27.581], [6.148, 7.194, 23.929], [2.355, 0.891, 21.247], [6.646, 7.462, 20.403], [0.851, 1.184, 22.369], [2.489, 4.221, 17.942], [4.522, 2.579, 21.52], [4.373, 0.772, 25.76], [0.899, 7.817, 22.967], [4.274, 0.584, 20.909], [4.373, 9.806, 27.156], [0.873, 0.773, 25.76], [0.873, 4.554, 27.147], [8.81, 9.876, 21.327], [4.375, 8.552, 25.573], [7.902, 2.484, 23.279], [7.872, 4.552, 27.145], [0.116, 9.66, 22.51], [2.623, 0.456, 27.578], [7.219, 6.092, 18.973], [1.558, 0.914, 15.186], [3.534, 6.05, 17.66], [2.625, 7.142, 26.054], [9.62, 3.26, 27.52], [0.797, 3.31, 21.989], [9.89, 2.148, 23.871], [4.552, 8.298, 23.325], [0.388, 4.208, 23.678], [9.626, 8.512, 27.53], [0.605, 4.942, 20.565], [5.165, 7.594, 18.804], [2.573, 1.901, 23.845], [7.874, 6.028, 25.762], [9.622, 1.891, 26.049], [2.693, 7.637, 23.812], [9.625, 7.143, 26.055], [2.625, 5.701, 27.575], [9.934, 5.496, 15.565], [9.373, 3.896, 19.641], [0.271, 0.514, 17.66], [5.183, 4.67, 22.742], [2.624, 3.26, 27.512], [0.868, 3.3, 25.563], [9.624, 0.455, 27.581], [2.623, 1.889, 26.043], [7.873, 3.3, 25.56], [1.279, 3.028, 16.824], [9.623, 5.7, 27.575], [0.875, 6.025, 25.761], [2.504, 4.584, 23.795], [0.874, 8.551, 25.573], [5.052, 2.055, 17.797], [0.873, 9.807, 27.156], [6.124, 7.143, 26.053], [6.122, 3.258, 27.514], [7.924, 6.444, 23.232], [1.968, 7.912, 21.104], [8.26, 7.752, 14.748], [4.374, 6.025, 25.756], [2.623, 8.513, 27.527], [5.466, 5.501, 17.279], [6.331, 3.698, 18.43], [10.073, 1.136, 20.84], [9.25, 5.988, 12.458], [10.716, 8.75, 16.026], [4.509, 10.107, 14.534], [8.132, 5.998, 14.434], [9.092, 5.569, 18.181], [8.843, 4.532, 23.332], [9.053, 7.387, 17.448], [4.865, 7.603, 21.432], [2.1, 10.242, 16.458], [9.099, 1.318, 14.579], [5.985, 4.03, 20.544], [1.268, 3.209, 19.413], [9.983, 9.252, 19.472], [7.479, 9.224, 19.785], [4.29, 2.164, 13.828], [7.129, 5.761, 21.502], [2.5, 8.704, 14.705], [6.034, 2.246, 23.938], [7.726, 9.776, 16.694], [1.067, 7.124, 15.555], [5.34, 6.243, 15.324], [3.313, 7.593, 19.668], [4.37, 3.921, 16.673], [7.342, 3.001, 21.368], [3.675, 9.49, 19.781], [0.653, 5.858, 22.367], [8.268, 4.099, 14.05], [6.911, 4.194, 11.205], [10.112, 8.205, 11.158], [2.372, 8.647, 17.55], [8.912, 9.507, 17.969], [3.998, 3.33, 23.387], [9.776, 6.344, 19.955], [10.189, 3.054, 15.371], [2.142, 5.723, 15.264], [5.567, 1.17, 19.491], [8.426, 2.025, 12.169], [10.205, 2.105, 18.85], [0.095, 3.519, 11.325], [7.963, 0.65, 22.491], [0.584, 5.394, 17.888], [4.722, 10.074, 22.567], [9.693, 7.169, 23.941], [8.639, 3.933, 11.536], [2.318, 5.616, 19.814]]}, "run_times": ["melt and quench of 2 cells with the learned potential PET-MAD, 64 runs (192 atoms): 3,184 to 7,906 s each on 4 vCPUs (AMD EPYC, Intel Xeon).", "r²SCAN relaxation, 128 runs (192 atoms): 1,016 to 10,690 s each on 16 vCPUs (AMD EPYC, Intel Xeon).", "HSE06 single point, 4 runs (192 atoms): 844 to 1,442 s each on 16 vCPUs (AMD EPYC)."]}